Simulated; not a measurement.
{"formula": "Zr2TiAuC", "space_group": "P4/mmm", "property": "relaxed structure and formation energy", "method": {"name": "r²SCAN", "program": "our DFT code", "known_error": "On alloys and other crystals with few anions or none in our tests, it missed measured formation enthalpies by 0.05 eV per atom and volumes by 1.5% on average. Its competing phases and elements may have used any of our builds. Put on one zero, their energies agreed within 0.13 meV per atom in nine of ten, but about one magnetic run in fifty ended in another state."}, "notes": ["A learned potential took the relaxation's first steps, and DFT finished it. No distortion of lower symmetry was looked for, except any that an order of spins or orbitals brings, so the crystal may be unstable against one.", "The values with spin–orbit coupling rest on a further run, with no atom moved. All the others leave it out. In our tests on six compounds, our DFT code and VASP differed by 0.01 eV per atom on average in the coupling's effect on the formation energy.", "The hull is built from a list of measured and predicted phases of these elements, in the same method. Most of those were relaxed by a learned potential and then loosely by DFT, which in a few left the potential's cell as it was.", "In our tests the cohesive energies of 22 transition metals missed by 0.4 eV per atom on average, and a compound carries its elements' errors in proportion.", "The states at the Fermi level are averaged over about 0.1 eV.", "Our list of phases has no other structure of this formula, so none was compared."], "structure": {"cell": {"a": 4.5, "c": 4.202}, "sites": [["Zr", "2e", 0, 0.5, 0.5], ["Ti", "1a", 0, 0, 0], ["Au", "1c", 0.5, 0.5, 0], ["C", "1b", 0, 0, 0.5]], "relaxed_in": "r²SCAN", "before_relaxation": {"source": "a calculated one from the Alexandria database", "space_group": "P4/mmm", "cell": {"a": 4.525, "c": 4.222}, "sites": [["Zr", "2e", 0, 0.5, 0.5], ["Ti", "1a", 0, 0, 0], ["Au", "1c", 0.5, 0.5, 0], ["C", "1b", 0, 0, 0.5]]}}, "values": {"formation_energy_eV_per_atom": -0.669, "energy_above_hull_meV_per_atom": 76, "cohesive_energy_eV_per_atom": 6.09, "band_gap_eV": 0.0, "states_at_fermi_level_per_eV_per_atom": 0.41, "unenhanced_sommerfeld_coefficient_mJ_per_K2_per_mol_of_atoms": 0.97, "density_g_per_cm3": 8.57, "volume_Å3_per_atom": 17.02, "magnetic_order": "none", "formation_energy_with_spin_orbit_eV_per_atom": -0.688, "band_gap_with_spin_orbit_eV": 0.0, "states_at_fermi_level_with_spin_orbit_per_eV_per_atom": 0.4, "dimensions_of_bonding": 3, "is_polar": false, "nearest_neighbours_Å": {"Ti–C": 2.1, "Zr–C": 2.25, "Zr–Au": 3.08}, "neighbours": {"Zr": "2 C at 2.25 Å (180° apart), 4 Ti at 3.08 Å, 4 Au at 3.08 Å and 4 Zr at 3.18 Å", "Ti": "2 C at 2.10 Å (180° apart), 8 Zr at 3.08 Å and 4 Au at 3.18 Å", "Au": "8 Zr at 3.08 Å and 4 Ti at 3.18 Å [cuboctahedron]", "C": "2 Ti at 2.10 Å and 4 Zr at 2.25 Å [CTi₂Zr₄ octahedron]"}, "lowest_mixture_of_other_formulas": [{"formula": "Zr3AuC", "space_group": "Cmcm", "share_of_atoms": 0.667, "formation_energy_eV_per_atom": -0.756, "structure_is_from": "OQMD"}, {"formula": "Ti3AuC", "space_group": "Pm-3m", "share_of_atoms": 0.333, "formation_energy_eV_per_atom": -0.721, "structure_is_from": "Alexandria"}], "energy_above_that_mixture_meV_per_atom": 76}, "notes_on_the_results": {"notes": ["The formation energy is relative to ω-Zr (lower in r²SCAN than its usual form), ω-Ti (lower in r²SCAN than its usual form), fcc Au and graphite.", "No lower state came from starting with parallel or opposed spins."]}, "run_times": {"relaxation_and_ground_state": ["The learned potential PET-MAD, first guess at the structure, which DFT may not use (5 atoms): 13 s on 4 vCPUs (AMD EPYC).", "Our DFT code, r²SCAN single point, 12 runs: from 5 s (5 atoms, 360 k-points, light settings) to 20 s (10 atoms, 192 k-points, spin-polarised, light settings) on 4 vCPUs (AMD EPYC), summing to 2.1 min.", "Our DFT code, r²SCAN relaxation (5 atoms, 432 k-points, 5 steps): 11 s on 4 vCPUs (AMD EPYC).", "Our DFT code, r²SCAN single point with band energies (5 atoms, 500 k-points, bands at 249 k-points): 11 s on 4 vCPUs (AMD EPYC).", "Our DFT code, r²SCAN single point with density of states (5 atoms, 250 k-points, 2,000-point k-mesh for the density of states): 12 s on 4 vCPUs (AMD EPYC).", "Our DFT code, r²SCAN+SOC single point with density of states (5 atoms, 250 k-points, 2,000-point k-mesh for the density of states): 10 s on 16 vCPUs (AMD EPYC).", "Together these used 14 vCPU-minutes."]}}